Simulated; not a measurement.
{"formula": "WTe2", "space_group": "Pmn2_1", "property": "Raman spectrum", "method": {"name": "harmonic modes at Γ, from force constants by displacements in r²SCAN+rVV10", "program": "The DFT code, with our own scripts for the modes and their symmetries", "known_error": "In our tests on 8 metals, half of 23 measured Raman lines were met within 2.1%, but three were 13 to 15% off."}, "notes": ["The lines' areas aren't calculated.", "The k-points can move a metal's low modes far: in our tests a denser mesh raised one by half in one metal, and made a large imaginary one real in another.", "The values leave out spin–orbit coupling."], "caution": "Some of these results are doubtful; see the notes after them.", "values": {"lines_allowed_by_symmetry": 33, "strongest_line_cm-1": null, "strongest_line_percent_of_area": null, "strongest_line_efficiency_1e-9_per_cm_per_sr": null, "total_efficiency_1e-9_per_cm_per_sr": null, "lines": [{"frequency_cm-1": 4, "symmetry": "A1", "kinetic_energy_and_motion": "Te 58%, W 42%"}, {"frequency_cm-1": 137, "symmetry": "A1", "kinetic_energy_and_motion": "Te 80%, W 20%"}, {"frequency_cm-1": 156, "symmetry": "A2", "kinetic_energy_and_motion": "W 50%, Te 50%; stretches W–Te"}, {"frequency_cm-1": 162, "symmetry": "A2", "kinetic_energy_and_motion": "W 61%, Te 39%; stretches W–Te"}, {"frequency_cm-1": 163, "symmetry": "A1", "kinetic_energy_and_motion": "Te 85%, W 15%"}, {"frequency_cm-1": 175, "symmetry": "A1", "kinetic_energy_and_motion": "Te 62%, W 38%; stretches W–Te"}, {"frequency_cm-1": 213, "symmetry": "A1", "kinetic_energy_and_motion": "W 82%, Te 18%; stretches W–Te"}, {"frequency_cm-1": 215, "symmetry": "A1", "kinetic_energy_and_motion": "W 61%, Te 39%; stretches W–Te"}, {"frequency_cm-1": 239, "symmetry": "A1", "kinetic_energy_and_motion": "W 51%, Te 49%; stretches W–Te"}, {"frequency_cm-1": 240, "symmetry": "B2", "kinetic_energy_and_motion": "Te 50%, W 50%; stretches W–Te"}], "other_lines_cm-1": [22, 27, 81, 89, 90, 91, 112, 112, 116, 118, 118, 121, 127, 133, 134, 134, 136, 157, 160, 163, 173, 213, 217], "optical_modes_by_where_symmetry_allows_them": {"Raman": "6A2", "Raman and infrared": "11A1 + 5B1 + 11B2"}}, "structure": {"cell": {"a": 3.5, "b": 6.278, "c": 14.379}, "sites": [["W", "2a", 0, 0.0565, 0], ["W", "2a", 0, 0.5882, 0.4852], ["Te", "2a", 0, 0.1921, 0.3914], ["Te", "2a", 0, 0.3144, 0.8481], ["Te", "2a", 0, 0.6603, 0.0938], ["Te", "2a", 0, 0.8453, 0.6372]], "relaxed_in": "r²SCAN+rVV10", "starting_structure": "a calculated one from the Materials Project"}, "ground_state": {"method": "r²SCAN+rVV10", "program": "dft", "energy_above_hull_meV_per_atom": 0, "magnetic_order": "none"}, "notes_on_the_results": {"notes": ["Of the 33 lines, 10 are described in full.", "In r²SCAN+rVV10 the crystal has no gap, so any laser would be in resonance.", "The lowest frequency is too near zero to tell whether the crystal would distort, since for such a vibration a real one under 20 cm⁻¹ can't be told from an imaginary one.", "In its harmonic spectrum, by frozen waves, a mode at Γ or on the zone's boundary is too soft, beside the calculation's noise, to be sure of its frequency or that it's real.", "The remaining notes are on the crystal's structure and ground state.", "The ground state's bands, in r²SCAN+rVV10, touch or overlap only slightly, and that functional can close a real gap."]}, "run_times": {"this_property": ["r²SCAN+rVV10 finite-difference Γ-point phonons with their ground state (12 atoms, 294 k-points): 15 min on 16 vCPUs (AMD EPYC)."]}}